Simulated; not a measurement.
{"series": "A free film of a compound in the phase tetragonal (P4₂/nmc) with (101) faces, 6 layers of cations thick, at its crystal's own lattice, with 2 × (H2O taken up) on each face of the cell, doped with 1 × (1 Si for the host's cation) in the cell", "what_changes": "the compound", "about": "These values are gathered from the members' own records, and the series may have further members that aren't given here. A pair of members is compared in the methods that have both. The methods disagree on it if two put it in opposite orders, each by more than any stated margin, and it's otherwise too close to tell if one is within that margin. Signs are counted likewise. A percentage is null where the mean size is within the margin. Agreement between methods doesn't show that they're right.", "quantities": [{"quantity": "the segregation energy from the middle to the top layer, in eV for each atom of the first-named dopant", "methods_and_checks": ["Single points, in VASP unless another code is named, on r²SCAN+rVV10 structures that the learned potential PET-MAD searched, at 0 K with static nuclei. One-shot HSE06 is HSE06's energy and levels on r²SCAN+rVV10's orbitals, without self-consistency. Each member is in the lowest form that was found to keep its phase and its dopants' depth, and their sites in those needn't be alike. r²SCAN+rVV10's segregation energies, against 4 estimated from annealed surfaces (Y in ZrO2 and Al2O3, Ca in MgO and Mg in Al2O3): 143% off on average (our mark is 50%), and 3 are too large in size; 4 of 4 have the right sign. This missed our marks. Their trends across dopants, and the solution energies, are unchecked. A search with twice the effort, from another seed, found a lower form, by over 0.05 eV a cell, in 3 of 35 of the dopants' depths that keep their phase. The largest gain was 1.05 eV a cell, or 70% of their mean solution energy."], "members": [{"member": "HfO2", "note": "The film leaves its phase with the dopants in the top layer, so no value here counts from that. The undoped film may have such a lower form too, whether or not its own record has found one, so this doesn't show that the dopants cause it."}, {"member": "ZrO2", "r²SCAN+rVV10": -0.677, "r²SCAN": -0.637, "PBEsol": -0.753, "LDA": -0.941, "one-shot HSE06": -0.744}, {"member": "Hf0.5Zr0.5O2", "r²SCAN+rVV10": -0.529, "r²SCAN": -0.532, "PBEsol": -0.388, "LDA": -0.342, "one-shot HSE06": -0.548}], "agreement": {"margin": 0.03, "all methods": {"on_each_member's_sign": {"agree": 2, "disagree": 0}, "on_each_pair's_order": {"agree": 1, "disagree": 0}}, "r²SCAN against r²SCAN+rVV10": {"on_each_member's_sign": {"agree": 2, "disagree": 0}, "on_each_pair's_order": {"agree": 1, "disagree": 0}, "mean_difference": 0.0185, "mean_absolute_difference_as_percent_of_the_mean_size": 3.6, "mean_absolute_difference_in_changes_between_members_as_percent_of_their_mean_size": 29.1}, "PBEsol against r²SCAN+rVV10": {"on_each_member's_sign": {"agree": 2, "disagree": 0}, "on_each_pair's_order": {"agree": 1, "disagree": 0}, "mean_difference": 0.0325, "mean_absolute_difference_as_percent_of_the_mean_size": 18.0, "mean_absolute_difference_in_changes_between_members_as_percent_of_their_mean_size": 146.6}, "LDA against r²SCAN+rVV10": {"on_each_member's_sign": {"agree": 2, "disagree": 0}, "on_each_pair's_order": {"agree": 1, "disagree": 0}, "mean_difference": -0.0385, "mean_absolute_difference_as_percent_of_the_mean_size": 37.4, "mean_absolute_difference_in_changes_between_members_as_percent_of_their_mean_size": 304.7}, "one-shot HSE06 against r²SCAN+rVV10": {"on_each_member's_sign": {"agree": 2, "disagree": 0}, "on_each_pair's_order": {"agree": 1, "disagree": 0}, "mean_difference": -0.043, "mean_absolute_difference_as_percent_of_the_mean_size": 7.1, "mean_absolute_difference_in_changes_between_members_as_percent_of_their_mean_size": 32.4}}}, {"quantity": "the segregation energy from the middle to the second layer, in eV for each atom of the first-named dopant", "methods_and_checks": ["Single points, in VASP unless another code is named, on r²SCAN+rVV10 structures that the learned potential PET-MAD searched, at 0 K with static nuclei. One-shot HSE06 is HSE06's energy and levels on r²SCAN+rVV10's orbitals, without self-consistency. Each member is in the lowest form that was found to keep its phase and its dopants' depth, and their sites in those needn't be alike. r²SCAN+rVV10's segregation energies, against 4 estimated from annealed surfaces (Y in ZrO2 and Al2O3, Ca in MgO and Mg in Al2O3): 143% off on average (our mark is 50%), and 3 are too large in size; 4 of 4 have the right sign. This missed our marks. Their trends across dopants, and the solution energies, are unchecked. A search with twice the effort, from another seed, found a lower form, by over 0.05 eV a cell, in 3 of 35 of the dopants' depths that keep their phase. The largest gain was 1.05 eV a cell, or 70% of their mean solution energy."], "members": [{"member": "HfO2", "note": "The film leaves its phase with the dopants in the top layer, so no value here counts from that. The undoped film may have such a lower form too, whether or not its own record has found one, so this doesn't show that the dopants cause it.", "r²SCAN+rVV10": -0.427, "r²SCAN": -0.511, "PBEsol": -0.335, "LDA": -0.175, "one-shot HSE06": -0.548}, {"member": "ZrO2", "r²SCAN+rVV10": -0.453, "r²SCAN": -0.421, "PBEsol": -0.6, "LDA": -0.799, "one-shot HSE06": -0.527}, {"member": "Hf0.5Zr0.5O2", "r²SCAN+rVV10": -0.403, "r²SCAN": -0.421, "PBEsol": -0.323, "LDA": -0.275, "one-shot HSE06": -0.416}], "agreement": {"margin": 0.03, "all methods": {"on_each_member's_sign": {"agree": 3, "disagree": 0}, "on_each_pair's_order": {"agree": 0, "disagree": 2, "too_close_to_tell": 1}}, "r²SCAN against r²SCAN+rVV10": {"on_each_member's_sign": {"agree": 3, "disagree": 0}, "on_each_pair's_order": {"agree": 0, "disagree": 0, "too_close_to_tell": 3}, "mean_difference": -0.0233, "mean_absolute_difference_as_percent_of_the_mean_size": 10.4, "mean_absolute_difference_in_changes_between_members_as_percent_of_their_mean_size": 232.0}, "PBEsol against r²SCAN+rVV10": {"on_each_member's_sign": {"agree": 3, "disagree": 0}, "on_each_pair's_order": {"agree": 1, "disagree": 0, "too_close_to_tell": 2}, "mean_difference": 0.00833, "mean_absolute_difference_as_percent_of_the_mean_size": 24.9, "mean_absolute_difference_in_changes_between_members_as_percent_of_their_mean_size": 478.0}, "LDA against r²SCAN+rVV10": {"on_each_member's_sign": {"agree": 3, "disagree": 0}, "on_each_pair's_order": {"agree": 1, "disagree": 0, "too_close_to_tell": 2}, "mean_difference": 0.0113, "mean_absolute_difference_as_percent_of_the_mean_size": 56.6, "mean_absolute_difference_in_changes_between_members_as_percent_of_their_mean_size": 1196.0}, "one-shot HSE06 against r²SCAN+rVV10": {"on_each_member's_sign": {"agree": 3, "disagree": 0}, "on_each_pair's_order": {"agree": 1, "disagree": 0, "too_close_to_tell": 2}, "mean_difference": -0.0693, "mean_absolute_difference_as_percent_of_the_mean_size": 16.2, "mean_absolute_difference_in_changes_between_members_as_percent_of_their_mean_size": 216.0}}}, {"quantity": "the segregation energy from the second to the top layer, in eV for each atom of the first-named dopant", "methods_and_checks": ["Single points, in VASP unless another code is named, on r²SCAN+rVV10 structures that the learned potential PET-MAD searched, at 0 K with static nuclei. One-shot HSE06 is HSE06's energy and levels on r²SCAN+rVV10's orbitals, without self-consistency. Each member is in the lowest form that was found to keep its phase and its dopants' depth, and their sites in those needn't be alike. r²SCAN+rVV10's segregation energies, against 4 estimated from annealed surfaces (Y in ZrO2 and Al2O3, Ca in MgO and Mg in Al2O3): 143% off on average (our mark is 50%), and 3 are too large in size; 4 of 4 have the right sign. This missed our marks. Their trends across dopants, and the solution energies, are unchecked. A search with twice the effort, from another seed, found a lower form, by over 0.05 eV a cell, in 3 of 35 of the dopants' depths that keep their phase. The largest gain was 1.05 eV a cell, or 70% of their mean solution energy."], "members": [{"member": "HfO2", "note": "The film leaves its phase with the dopants in the top layer, so no value here counts from that. The undoped film may have such a lower form too, whether or not its own record has found one, so this doesn't show that the dopants cause it."}, {"member": "ZrO2", "r²SCAN+rVV10": -0.223, "r²SCAN": -0.216, "PBEsol": -0.153, "LDA": -0.142, "one-shot HSE06": -0.217}, {"member": "Hf0.5Zr0.5O2", "r²SCAN+rVV10": -0.126, "r²SCAN": -0.111, "PBEsol": -0.065, "LDA": -0.067, "one-shot HSE06": -0.132}], "agreement": {"margin": 0.03, "all methods": {"on_each_member's_sign": {"agree": 2, "disagree": 0}, "on_each_pair's_order": {"agree": 1, "disagree": 0}}, "r²SCAN against r²SCAN+rVV10": {"on_each_member's_sign": {"agree": 2, "disagree": 0}, "on_each_pair's_order": {"agree": 1, "disagree": 0}, "mean_difference": 0.011, "mean_absolute_difference_as_percent_of_the_mean_size": 6.3, "mean_absolute_difference_in_changes_between_members_as_percent_of_their_mean_size": 8.2}, "PBEsol against r²SCAN+rVV10": {"on_each_member's_sign": {"agree": 2, "disagree": 0}, "on_each_pair's_order": {"agree": 1, "disagree": 0}, "mean_difference": 0.0655, "mean_absolute_difference_as_percent_of_the_mean_size": 37.5, "mean_absolute_difference_in_changes_between_members_as_percent_of_their_mean_size": 9.3}, "LDA against r²SCAN+rVV10": {"on_each_member's_sign": {"agree": 2, "disagree": 0}, "on_each_pair's_order": {"agree": 1, "disagree": 0}, "mean_difference": 0.07, "mean_absolute_difference_as_percent_of_the_mean_size": 40.1, "mean_absolute_difference_in_changes_between_members_as_percent_of_their_mean_size": 22.7}, "one-shot HSE06 against r²SCAN+rVV10": {"on_each_member's_sign": {"agree": 2, "disagree": 0}, "on_each_pair's_order": {"agree": 1, "disagree": 0}, "mean_difference": 0.0, "mean_absolute_difference_as_percent_of_the_mean_size": 3.4, "mean_absolute_difference_in_changes_between_members_as_percent_of_their_mean_size": 12.4}}}, {"quantity": "the solution energy in the middle, against the dopants' and the host's own compounds, in eV for each atom of the first-named dopant", "methods_and_checks": ["Single points, in VASP unless another code is named, on r²SCAN+rVV10 structures that the learned potential PET-MAD searched, at 0 K with static nuclei. One-shot HSE06 is HSE06's energy and levels on r²SCAN+rVV10's orbitals, without self-consistency. Each member is in the lowest form that was found to keep its phase and its dopants' depth, and their sites in those needn't be alike. r²SCAN+rVV10's segregation energies, against 4 estimated from annealed surfaces (Y in ZrO2 and Al2O3, Ca in MgO and Mg in Al2O3): 143% off on average (our mark is 50%), and 3 are too large in size; 4 of 4 have the right sign. This missed our marks. Their trends across dopants, and the solution energies, are unchecked. A search with twice the effort, from another seed, found a lower form, by over 0.05 eV a cell, in 3 of 35 of the dopants' depths that keep their phase. The largest gain was 1.05 eV a cell, or 70% of their mean solution energy."], "members": [{"member": "HfO2", "note": "The film leaves its phase with the dopants in the top layer, so no value here counts from that. The undoped film may have such a lower form too, whether or not its own record has found one, so this doesn't show that the dopants cause it.", "r²SCAN+rVV10": 0.844, "r²SCAN": 0.985, "PBEsol": 0.768, "LDA": 0.594, "one-shot HSE06": 1.144}, {"member": "ZrO2", "r²SCAN+rVV10": 1.024, "r²SCAN": 1.144, "PBEsol": 0.933, "LDA": 0.789, "one-shot HSE06": 1.274}, {"member": "Hf0.5Zr0.5O2", "r²SCAN+rVV10": 0.85, "r²SCAN": 0.985, "PBEsol": 0.765, "LDA": 0.583, "one-shot HSE06": 1.133}], "agreement": {"margin": 0.03, "all methods": {"on_each_member's_sign": {"agree": 3, "disagree": 0}, "on_each_pair's_order": {"agree": 2, "disagree": 0, "too_close_to_tell": 1}}, "r²SCAN against r²SCAN+rVV10": {"on_each_member's_sign": {"agree": 3, "disagree": 0}, "on_each_pair's_order": {"agree": 2, "disagree": 0, "too_close_to_tell": 1}, "mean_difference": 0.132, "mean_absolute_difference_as_percent_of_the_mean_size": 14.6, "mean_absolute_difference_in_changes_between_members_as_percent_of_their_mean_size": 11.7}, "PBEsol against r²SCAN+rVV10": {"on_each_member's_sign": {"agree": 3, "disagree": 0}, "on_each_pair's_order": {"agree": 2, "disagree": 0, "too_close_to_tell": 1}, "mean_difference": -0.084, "mean_absolute_difference_as_percent_of_the_mean_size": 9.3, "mean_absolute_difference_in_changes_between_members_as_percent_of_their_mean_size": 8.3}, "LDA against r²SCAN+rVV10": {"on_each_member's_sign": {"agree": 3, "disagree": 0}, "on_each_pair's_order": {"agree": 2, "disagree": 0, "too_close_to_tell": 1}, "mean_difference": -0.251, "mean_absolute_difference_as_percent_of_the_mean_size": 27.7, "mean_absolute_difference_in_changes_between_members_as_percent_of_their_mean_size": 17.8}, "one-shot HSE06 against r²SCAN+rVV10": {"on_each_member's_sign": {"agree": 3, "disagree": 0}, "on_each_pair's_order": {"agree": 2, "disagree": 0, "too_close_to_tell": 1}, "mean_difference": 0.278, "mean_absolute_difference_as_percent_of_the_mean_size": 30.6, "mean_absolute_difference_in_changes_between_members_as_percent_of_their_mean_size": 27.8}}}, {"quantity": "the solution energy in the top layer, against the dopants' and the host's own compounds, in eV for each atom of the first-named dopant", "methods_and_checks": ["Single points, in VASP unless another code is named, on r²SCAN+rVV10 structures that the learned potential PET-MAD searched, at 0 K with static nuclei. One-shot HSE06 is HSE06's energy and levels on r²SCAN+rVV10's orbitals, without self-consistency. Each member is in the lowest form that was found to keep its phase and its dopants' depth, and their sites in those needn't be alike. r²SCAN+rVV10's segregation energies, against 4 estimated from annealed surfaces (Y in ZrO2 and Al2O3, Ca in MgO and Mg in Al2O3): 143% off on average (our mark is 50%), and 3 are too large in size; 4 of 4 have the right sign. This missed our marks. Their trends across dopants, and the solution energies, are unchecked. A search with twice the effort, from another seed, found a lower form, by over 0.05 eV a cell, in 3 of 35 of the dopants' depths that keep their phase. The largest gain was 1.05 eV a cell, or 70% of their mean solution energy."], "members": [{"member": "HfO2", "note": "The film leaves its phase with the dopants in the top layer, so no value here counts from that. The undoped film may have such a lower form too, whether or not its own record has found one, so this doesn't show that the dopants cause it."}, {"member": "ZrO2", "r²SCAN+rVV10": 0.348, "r²SCAN": 0.507, "PBEsol": 0.18, "LDA": -0.152, "one-shot HSE06": 0.53}, {"member": "Hf0.5Zr0.5O2", "r²SCAN+rVV10": 0.321, "r²SCAN": 0.453, "PBEsol": 0.377, "LDA": 0.241, "one-shot HSE06": 0.585}], "agreement": {"margin": 0.03, "all methods": {"on_each_member's_sign": {"agree": 1, "disagree": 1}, "on_each_pair's_order": {"agree": 0, "disagree": 1}}, "r²SCAN against r²SCAN+rVV10": {"on_each_member's_sign": {"agree": 2, "disagree": 0}, "on_each_pair's_order": {"agree": 0, "disagree": 0, "too_close_to_tell": 1}, "mean_difference": 0.146, "mean_absolute_difference_as_percent_of_the_mean_size": 43.5, "mean_absolute_difference_in_changes_between_members_as_percent_of_their_mean_size": null}, "PBEsol against r²SCAN+rVV10": {"on_each_member's_sign": {"agree": 2, "disagree": 0}, "on_each_pair's_order": {"agree": 0, "disagree": 0, "too_close_to_tell": 1}, "mean_difference": -0.056, "mean_absolute_difference_as_percent_of_the_mean_size": 33.5, "mean_absolute_difference_in_changes_between_members_as_percent_of_their_mean_size": null}, "LDA against r²SCAN+rVV10": {"on_each_member's_sign": {"agree": 1, "disagree": 1}, "on_each_pair's_order": {"agree": 0, "disagree": 0, "too_close_to_tell": 1}, "mean_difference": -0.29, "mean_absolute_difference_as_percent_of_the_mean_size": 86.7, "mean_absolute_difference_in_changes_between_members_as_percent_of_their_mean_size": null}, "one-shot HSE06 against r²SCAN+rVV10": {"on_each_member's_sign": {"agree": 2, "disagree": 0}, "on_each_pair's_order": {"agree": 0, "disagree": 0, "too_close_to_tell": 1}, "mean_difference": 0.223, "mean_absolute_difference_as_percent_of_the_mean_size": 66.7, "mean_absolute_difference_in_changes_between_members_as_percent_of_their_mean_size": null}}}, {"quantity": "the change in the top's vacuum level over the bottom's, with the dopants in the top layer, in eV", "methods_and_checks": ["Single points, in VASP unless another code is named, on r²SCAN+rVV10 structures that the learned potential PET-MAD searched, at 0 K with static nuclei. One-shot HSE06 is HSE06's energy and levels on r²SCAN+rVV10's orbitals, without self-consistency. Each member is in the lowest form that was found to keep its phase and its dopants' depth, and their sites in those needn't be alike. It hasn't been checked against measurements. A search with twice the effort, from another seed, found a lower form, by over 0.05 eV a cell, in 3 of 35 of the dopants' depths that keep their phase. The largest gain was 1.05 eV a cell, or 70% of their mean solution energy. With hydrogen on the faces, the levels depend on which of several nearly tied arrangements is lowest. In 33 of our first 94 watered films with several forms, those within 0.1 eV of each other differed by over 0.5 eV in the vacuum's step, and by up to 1.9 eV, or 30% of an ionisation energy. A doped film often has several nearly tied forms, and which is lowest can change the vacuum's step by 1 eV, or as much as its whole size."], "members": [{"member": "HfO2", "note": "The film leaves its phase with the dopants in the top layer, so no value here counts from that. The undoped film may have such a lower form too, whether or not its own record has found one, so this doesn't show that the dopants cause it."}, {"member": "ZrO2", "r²SCAN+rVV10": 0.09, "r²SCAN": 0.09, "PBEsol": 0.07, "LDA": 0.07}, {"member": "Hf0.5Zr0.5O2", "r²SCAN+rVV10": -0.21, "r²SCAN": -0.21, "PBEsol": -0.2, "LDA": -0.21}], "agreement": {"margin": 0.05, "all methods": {"on_each_member's_sign": {"agree": 2, "disagree": 0}, "on_each_pair's_order": {"agree": 1, "disagree": 0}}, "r²SCAN against r²SCAN+rVV10": {"on_each_member's_sign": {"agree": 2, "disagree": 0}, "on_each_pair's_order": {"agree": 1, "disagree": 0}, "mean_difference": 0.0, "mean_absolute_difference_as_percent_of_the_mean_size": 0.0, "mean_absolute_difference_in_changes_between_members_as_percent_of_their_mean_size": 0.0}, "PBEsol against r²SCAN+rVV10": {"on_each_member's_sign": {"agree": 2, "disagree": 0}, "on_each_pair's_order": {"agree": 1, "disagree": 0}, "mean_difference": -0.005, "mean_absolute_difference_as_percent_of_the_mean_size": 10.0, "mean_absolute_difference_in_changes_between_members_as_percent_of_their_mean_size": 10.0}, "LDA against r²SCAN+rVV10": {"on_each_member's_sign": {"agree": 2, "disagree": 0}, "on_each_pair's_order": {"agree": 1, "disagree": 0}, "mean_difference": -0.01, "mean_absolute_difference_as_percent_of_the_mean_size": 6.7, "mean_absolute_difference_in_changes_between_members_as_percent_of_their_mean_size": 6.7}}}]}